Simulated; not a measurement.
{"title": "The residual resistivity of Rh (fcc) with Nb on sites of Rh, 5.8 for each 100 of all its sites", "composition, at.%": {"Rh": 94.2, "Nb": 5.8}, "the perfect crystal": "Rh (fcc), Fm-3m (225)", "series": ["The residual resistivity of Rh (fcc) with Nb on sites of Rh", "The residual resistivity of Rh (fcc) with defects, about 6 for each 100 of all the crystal's sites", "The residual resistivity of metals with Nb on sites of the host, about 6 for each 100 of all the crystal's sites"], "method": "The Kubo–Greenwood formula, summed by our own script on the levels and velocities of plane-wave PAW DFT in VASP 6.6.1, in r²SCAN, PBEsol and LDA, all on structures that PBEsol relaxed at 400 eV on 2×2×2 k-points. Each method has one self-consistent run on each cell, on 8 other inequivalent k-points, at 400 eV, with a Gaussian smearing of 0.1 eV and the PBE PAW datasets Nb_pv and Rh. The runs have no spin, and no moments were tried. A periodic cell conducts perfectly by itself, so each one's conductivity, as a mean over directions, was summed with an added scattering rate η of 0.1 to 0.5 eV (a Lorentzian's half width), and fitted to 1/(ρ + aη) + cη. The result is the cells' mean ρ, and the extrapolation is our own. The atoms are at rest, so it leaves out phonons, as well as grain boundaries, surfaces, spin–orbit coupling and localisation beyond the cell.", "structures found by": "Three supercells of different shapes each had 208 Rh sites. In each, 12 random Rh atoms were replaced by Nb. Each cell was shaken and relaxed on the learned potential PET-MAD, and PBEsol then relaxed its atoms and its cell. The disorder is frozen in, and wasn't annealed. We didn't calculate whether the crystal would hold so much, or would hold it in this form, so a real film may instead have other defects, clusters or a second phase.", "our tests": "We compared about 680 of our results with about 3 defects for each 100 sites, in PBEsol, with the dilute limit by another method and program, which they needn't match exactly. In hosts with ample carriers, about 530 defects with no spin gave a median of 0.99 times that limit, with four fifths between 0.78 and 1.22 times, and all between 0.3 and 2.5. Another 70 weak scatterers, whose limit is under 5 µΩ·cm, gave 0.8 to 2.3 times, and 34 that were run with spin 0.2 to 1.9. In semimetals and other hosts with few carriers, 46 gave 0.1 to 3.3 times. That leaves out the cases that we call unresolved and ten whose guests lay in another place, and no larger amount was compared. The functionals share these errors, so their spread is no bound on them.", "lab check": "This method narrowly passed its lab check on crystals. r²SCAN (or PBEsol, for three with moments) was off by a factor of 1.32 on average, where our limit for passing is 1.35, against the measured residual resistivities of 21 crystals with 2 to 26% of vacancies or solutes. It gave 0.6 to 1.3 times the measured value, but 3.5 times for one nitride whose perfect crystal is unstable. It put in the right order all ten pairs that differ only in amount, and whose measured values differ by over 20%. None had interstitials or exchanged atoms, and none was of NiAl, TiN, Ru, Mo, Rh or Ir.", "results": {"r²SCAN": {"the residual resistivity, in µΩ·cm": 15.1, "the same from each cell alone, µΩ·cm": [14.8, 15.6, 14.8], "the same from η of 0.2 to 0.6 eV, µΩ·cm": 15.7, "the same for the perfect crystal, which should give zero, µΩ·cm": 0.3, "states at the Fermi level, per eV and atom": 1.1, "the perfect crystal's states there": 1.1}, "PBEsol": {"the residual resistivity, in µΩ·cm": 14.7, "the same from each cell alone, µΩ·cm": [14.6, 14.6, 14.9], "the same from η of 0.2 to 0.6 eV, µΩ·cm": 15.4, "the same for the perfect crystal, which should give zero, µΩ·cm": 0.3, "states at the Fermi level, per eV and atom": 1.2, "the perfect crystal's states there": 1.2}, "LDA": {"the residual resistivity, in µΩ·cm": 14.6, "the same from each cell alone, µΩ·cm": [14.5, 14.5, 14.8], "the same from η of 0.2 to 0.6 eV, µΩ·cm": 15.3, "the same for the perfect crystal, which should give zero, µΩ·cm": 0.3, "states at the Fermi level, per eV and atom": 1.2, "the perfect crystal's states there": 1.2}}, "the methods' range, as % of their mean": 3, "the resistivity over the number of defects for each 100 of all the sites, µΩ·cm": {"r²SCAN": 2.6, "PBEsol": 2.5, "LDA": 2.5}, "each element's rough share of the states at the Fermi level within the atoms' spheres, in r²SCAN, %": {"Rh": 98, "Nb": 2}, "the relaxed cells, in PBEsol": {"density, g/cm³": 12.4, "the perfect crystal's density, g/cm³": 12.7, "swelling over the perfect crystal with as many sites, % by volume (unsure by 0.5 points or more)": 1.7, "the largest principal strain of any cell against the perfect crystal, at equal volumes, % (unsure by up to 2 points)": 0.1, "rms move of the atoms from their sites, Å": 0.03, "shortest and typical distance from an atom of the first element to the nearest of the second, Å": {"Nb–Nb": [2.9, 3.46], "Nb–Rh": [2.57, 2.64], "Rh–Rh": [2.6, 2.65]}}, "the first cell": {"vectors, Å": [[3.801, -9.483, 9.496], [3.789, -7.587, -11.391], [13.286, 5.691, 0.008]], "atoms, Å": [["Nb", 17.11, -11.38, -1.88], ["Nb", 9.48, -7.58, -5.69], ["Nb", 11.32, -11.32, -0.12], ["Nb", 15.2, -7.56, 0.0], ["Nb", 13.41, -11.32, 1.99], ["Nb", 7.52, -3.92, -7.52], ["Nb", 5.69, -9.5, -3.79], ["Nb", 15.17, 0.01, -3.77], ["Nb", 15.17, 0.0, 0.0], ["Nb", 7.6, -1.9, -1.89], ["Nb", 7.51, -3.79, 3.71], ["Nb", 9.56, -3.81, 5.77], ["Rh", 17.07, -3.8, -9.48], ["Rh", 17.08, -5.69, -7.6], ["Rh", 17.1, -7.55, -5.71], ["Rh", 15.22, -11.4, -3.82], ["Rh", 17.08, -9.47, -3.79], ["Rh", 18.99, -7.59, -3.81], ["Rh", 15.19, -13.29, -1.89], ["Rh", 18.98, -9.47, -1.89], ["Rh", 11.4, -5.69, -9.47], ["Rh", 13.28, -3.8, -9.48], ["Rh", 15.19, -1.92, -9.48], ["Rh", 9.47, -9.47, -7.64], ["Rh", 11.41, -7.63, -7.6], ["Rh", 13.3, -5.74, -7.57], ["Rh", 15.16, -3.83, -7.63], ["Rh", 9.48, -11.38, -5.68], ["Rh", 11.39, -9.51, -5.69], ["Rh", 13.28, -7.6, -5.69], ["Rh", 15.18, -5.69, -5.68], ["Rh", 17.08, -3.8, -5.7], ["Rh", 9.5, -13.3, -3.8], ["Rh", 11.38, -11.38, -3.78], ["Rh", 13.28, -9.46, -3.78], ["Rh", 15.16, -7.6, -3.78], ["Rh", 17.08, -5.7, -3.79], ["Rh", 9.47, -15.17, -1.9], ["Rh", 11.39, -13.3, -1.9], ["Rh", 13.3, -11.39, -1.9], ["Rh", 15.17, -9.47, -1.91], ["Rh", 17.09, -7.6, -1.89], ["Rh", 15.18, -11.37, -0.01], ["Rh", 17.11, -9.47, 0.03], ["Rh", 18.99, -7.6, 0.04], ["Rh", 5.65, -7.59, -9.51], ["Rh", 7.58, -5.69, -9.51], ["Rh", 9.45, -3.74, -9.47], ["Rh", 5.69, -9.47, -7.57], ["Rh", 7.56, -7.56, -7.61], ["Rh", 9.51, -5.69, -7.61], ["Rh", 11.39, -3.81, -7.59], ["Rh", 13.28, -1.9, -7.59], ["Rh", 15.18, 0.0, -7.57], ["Rh", 5.68, -11.4, -5.71], ["Rh", 7.59, -9.5, -5.72], ["Rh", 11.4, -5.69, -5.7], ["Rh", 13.31, -3.79, -5.69], ["Rh", 15.17, -1.9, -5.7], ["Rh", 7.55, -11.38, -3.81], ["Rh", 9.47, -9.49, -3.8], ["Rh", 11.37, -7.55, -3.82], ["Rh", 13.29, -5.69, -3.79], ["Rh", 15.19, -3.8, -3.82], ["Rh", 7.58, -13.27, -1.92], ["Rh", 9.44, -11.4, -1.88], ["Rh", 11.38, -9.45, -1.91], ["Rh", 13.29, -7.53, -1.87], ["Rh", 15.19, -5.67, -1.89], ["Rh", 17.07, -3.79, -1.88], ["Rh", 7.56, -15.2, 0.01], ["Rh", 9.47, -13.28, 0.0], ["Rh", 13.28, -9.48, -0.01], ["Rh", 17.1, -5.68, 0.01], ["Rh", 15.2, -9.45, 1.91], ["Rh", 17.13, -7.54, 1.94], ["Rh", 3.78, -7.62, -7.57], ["Rh", 5.67, -5.69, -7.64], ["Rh", 5.69, -7.6, -5.7], ["Rh", 7.56, -5.73, -5.68], ["Rh", 9.49, -3.82, -5.69], ["Rh", 11.43, -1.92, -5.67], ["Rh", 13.29, 0.01, -5.69], ["Rh", 7.58, -7.6, -3.75], ["Rh", 9.49, -5.68, -3.77], ["Rh", 11.39, -3.82, -3.77], ["Rh", 13.31, -1.9, -3.76], ["Rh", 5.7, -11.39, -1.89], ["Rh", 7.59, -9.48, -1.89], ["Rh", 9.49, -7.58, -1.9], ["Rh", 11.4, -5.71, -1.89], ["Rh", 13.28, -3.8, -1.89], ["Rh", 15.18, -1.92, -1.88], ["Rh", 7.59, -11.37, 0.01], ["Rh", 9.5, -9.46, 0.03], ["Rh", 11.39, -7.58, 0.02], ["Rh", 13.28, -5.69, 0.02], ["Rh", 15.16, -3.81, 0.05], ["Rh", 7.59, -13.28, 1.9], ["Rh", 9.5, -11.38, 1.91], ["Rh", 11.4, -9.5, 1.91], ["Rh", 13.28, -7.59, 1.92], ["Rh", 15.19, -5.69, 1.92], ["Rh", 17.08, -3.8, 1.91], ["Rh", 13.29, -9.46, 3.82], ["Rh", 15.2, -7.57, 3.8], ["Rh", 17.08, -5.69, 3.81], ["Rh", 3.8, -5.69, -5.69], ["Rh", 5.65, -3.76, -5.68], ["Rh", 7.6, -1.9, -5.7], ["Rh", 3.79, -7.59, -3.8], ["Rh", 5.7, -5.69, -3.81], ["Rh", 7.58, -3.79, -3.8], ["Rh", 9.49, -1.9, -3.8], ["Rh", 11.38, 0.0, -3.81], ["Rh", 13.28, 1.91, -3.79], ["Rh", 5.67, -7.58, -1.87], ["Rh", 7.58, -5.68, -1.9], ["Rh", 9.49, -3.78, -1.88], ["Rh", 11.39, -1.89, -1.9], ["Rh", 13.26, 0.0, -1.89], ["Rh", 5.73, -9.48, 0.0], ["Rh", 7.56, -7.57, -0.03], ["Rh", 9.49, -5.69, 0.0], ["Rh", 11.37, -3.8, -0.01], ["Rh", 13.27, -1.91, 0.01], ["Rh", 5.71, -11.35, 1.88], ["Rh", 7.58, -9.45, 1.9], ["Rh", 9.48, -7.58, 1.89], ["Rh", 11.38, -5.69, 1.91], ["Rh", 13.3, -3.8, 1.9], ["Rh", 15.18, -1.91, 1.9], ["Rh", 7.57, -11.36, 3.8], ["Rh", 9.5, -9.48, 3.8], ["Rh", 11.39, -7.57, 3.81], ["Rh", 13.29, -5.69, 3.81], ["Rh", 15.18, -3.79, 3.85], ["Rh", 13.32, -7.6, 5.71], ["Rh", 15.17, -5.66, 5.71], ["Rh", 17.1, -3.79, 5.68], ["Rh", 1.92, -3.78, -5.67], ["Rh", 3.78, -3.78, -3.76], ["Rh", 5.68, -1.87, -3.77], ["Rh", 7.59, 0.03, -3.78], ["Rh", 3.78, -5.71, -1.89], ["Rh", 5.68, -3.8, -1.9], ["Rh", 9.51, 0.01, -1.9], ["Rh", 11.42, 1.93, -1.89], ["Rh", 13.28, 3.8, -1.9], ["Rh", 3.8, -7.6, 0.01], ["Rh", 5.7, -5.67, 0.03], ["Rh", 7.59, -3.79, 0.01], ["Rh", 9.51, -1.9, 0.01], ["Rh", 11.38, 0.0, 0.03], ["Rh", 13.3, 1.88, 0.01], ["Rh", 5.69, -7.59, 1.91], ["Rh", 7.59, -5.72, 1.92], ["Rh", 9.5, -3.79, 1.91], ["Rh", 11.41, -1.9, 1.93], ["Rh", 13.28, 0.0, 1.91], ["Rh", 5.69, -9.48, 3.79], ["Rh", 7.6, -7.58, 3.81], ["Rh", 9.48, -5.67, 3.81], ["Rh", 11.4, -3.79, 3.79], ["Rh", 13.28, -1.89, 3.81], ["Rh", 15.19, -0.02, 3.77], ["Rh", 5.7, -11.36, 5.68], ["Rh", 7.59, -9.47, 5.69], ["Rh", 9.5, -7.58, 5.7], ["Rh", 11.4, -5.71, 5.7], ["Rh", 13.28, -3.79, 5.7], ["Rh", 15.18, -1.89, 5.69], ["Rh", 11.4, -7.58, 7.6], ["Rh", 13.3, -5.7, 7.6], ["Rh", 15.19, -3.78, 7.6], ["Rh", 1.89, -3.78, -1.9], ["Rh", 3.8, -1.89, -1.89], ["Rh", 5.68, 0.02, -1.9], ["Rh", 3.77, -3.79, -0.02], ["Rh", 5.7, -1.87, 0.0], ["Rh", 7.6, 0.04, -0.02], ["Rh", 9.5, 1.91, 0.0], ["Rh", 11.38, 3.81, 0.0], ["Rh", 3.8, -5.7, 1.89], ["Rh", 5.68, -3.81, 1.87], ["Rh", 7.6, -1.88, 1.88], ["Rh", 9.52, 0.01, 1.87], ["Rh", 11.39, 1.89, 1.89], ["Rh", 3.77, -7.61, 3.79], ["Rh", 5.69, -5.71, 3.83], ["Rh", 9.49, -1.92, 3.8], ["Rh", 11.39, 0.02, 3.83], ["Rh", 5.67, -7.61, 5.69], ["Rh", 7.59, -5.67, 5.7], ["Rh", 11.41, -1.89, 5.71], ["Rh", 5.69, -9.5, 7.59], ["Rh", 7.57, -7.61, 7.59], ["Rh", 9.49, -5.72, 7.61], ["Rh", 1.89, -1.88, 0.02], ["Rh", 3.79, -0.02, -0.02], ["Rh", 5.67, 1.86, 0.03], ["Rh", 1.91, -3.78, 1.91], ["Rh", 3.77, -1.89, 1.92], ["Rh", 5.69, 0.0, 1.9], ["Rh", 3.8, -3.8, 3.8], ["Rh", 3.8, -5.7, 5.69], ["Rh", 3.8, -7.58, 7.59], ["Rh", 17.08, -3.79, 9.5]]}, "run_times": ["relaxations with the learned potential PET-MAD, and not DFT, 4 runs (208 atoms): 22 to 39 s each on 4 vCPUs (AMD EPYC, Intel Xeon).", "PBEsol relaxation, in VASP, 4 runs (208 atoms): 1,520 to 2,803 s each on 32 vCPUs (AMD EPYC, Intel Xeon).", "r²SCAN single point with optical matrix elements, in VASP, 6 runs (208 atoms): 2,583 to 9,421 s each on 32 vCPUs (AMD EPYC).", "PBEsol single point with optical matrix elements, in VASP, 6 runs (208 atoms): 1,540 to 6,569 s each on 32 vCPUs (AMD EPYC, Intel Xeon).", "LDA single point with optical matrix elements, in VASP, 6 runs (208 atoms): 1,987 to 7,561 s each on 32 vCPUs (AMD EPYC)."]}